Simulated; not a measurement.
{"formula": "Ti3Sn2O10", "space_group": "Cmm2", "property": "effective masses", "method": {"name": "r²SCAN without spin–orbit coupling or phonons, as the bare bands' conductivity masses, averaged over each edge's carriers at 300 K", "program": "The DFT code and BoltzTraP2 26.3.1", "known_error": "In our tests against HSE06 with spin–orbit coupling, r²SCAN's mean masses were 8% off for the electrons of 12 semiconductors and 13% off for the holes of nine, which were mostly too light."}, "notes": ["A carrier's mass is the harmonic mean over directions.", "The distance to the next band is the least at one k-point, among the states within 0.1 eV of the edge.", "The remaining notes are on the crystal's structure and ground state.", "The gap in r²SCAN is typically 20 to 30% too narrow, by our tests."], "structure": {"cell": {"a": 6.591, "b": 6.597, "c": 15.296}, "sites": [["Ti", "2a", 0, 0, 0], ["Ti", "2a", 0, 0, 0.192], ["Ti", "2a", 0, 0, 0.3916], ["Ti", "2a", 0, 0, 0.591], ["Ti", "2b", 0, 0.5, 0.0917], ["Ti", "2b", 0, 0.5, 0.6894], ["Sn", "2a", 0, 0, 0.791], ["Sn", "2b", 0, 0.5, 0.2893], ["Sn", "2b", 0, 0.5, 0.4926], ["Sn", "2b", 0, 0.5, 0.8946], ["O", "4d", 0.297, 0, 0.3909], ["O", "4d", 0.2999, 0, 0.1869], ["O", "4d", 0.2999, 0, 0.5951], ["O", "4d", 0.3011, 0, 0.9993], ["O", "4d", 0.3088, 0, 0.7879], ["O", "4e", 0, 0.1876, 0.2906], ["O", "4e", 0, 0.1877, 0.4907], ["O", "4e", 0, 0.1913, 0.8978], ["O", "4e", 0, 0.1941, 0.0935], ["O", "4e", 0, 0.1994, 0.6858]], "relaxed_in": "r²SCAN", "starting_structure": "a calculated one from the Materials Project"}, "values": {"electron_mass_mₑ": 1.2, "electron_masses_by_direction_mₑ": {"along c": 0.9, "along b": 0.95, "along a": 2.5}, "electron_density_of_states_mass_mₑ": 1.2, "effective_density_of_conduction_states_at_300_K_per_cm3": 3.3e+19, "conduction_bottom_at": "Γ", "distance_to_the_next_conduction_band_eV": 0.19, "hole_mass_mₑ": 2.0, "hole_masses_by_direction_mₑ": {"along a": 1.6, "along b": 1.6, "along c": 3.5}, "hole_density_of_states_mass_mₑ": 1.8, "effective_density_of_valence_states_at_300_K_per_cm3": 6.3e+19, "valence_top_at": "Γ", "distance_to_the_next_valence_band_eV": 0.03}, "ground_state": {"method": "r²SCAN", "program": "dft", "energy_above_hull_meV_per_atom": 36, "magnetic_order": "none"}, "run_times": {"this_property": ["r²SCAN single point with band energies, 5 runs (30 atoms, 32 k-points): from 33 s (bands at 48 k-points) to 81 s (bands at 320 k-points) on 16 vCPUs, summing to 4.2 min.", "BoltzTraP2, band interpolation and Boltzmann transport (30 atoms, 6 bands, 287 irreducible k-points): 4 s on 4 vCPUs (AMD EPYC).", "Together these used 67 vCPU-minutes."]}}